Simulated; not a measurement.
{"formula": "BiAlF6", "space_group": "R-3", "property": "Seebeck coefficient against doping and temperature", "of": {"carriers": "electrons"}, "method": {"name": "Boltzmann equation at a constant relaxation time, on r²SCAN's bands with spin–orbit coupling", "program": "The DFT code and BoltzTraP2 26.3.1", "known_error": "In our only tests with gaps over 1 eV in r²SCAN, on three oxides and TiCoSb, whose gaps reach 2.2 eV, it fell short of all 14 measured coefficients, typically by a third."}, "notes": ["BoltzTraP2 interpolated the bands from 60 k-points that symmetry leaves distinct, and misses further points near the edges by about 1 meV.", "Each mass is that of one parabolic band with as many electrons and the same conductivity or Seebeck coefficient.", "The values without an axis are for grains of all orientations side by side.", "While one sign of carrier conducts, the coefficient depends on how the relaxation time changes with energy, and not on its length. The second set of values has scattering in proportion to the density of states, which in doped crystals missed measurements by more, nearly always falling short, and sometimes had the wrong sign.", "Doping only moves the Fermi level in the static crystal's bands, which is crude at 10²¹ per cm³. Phonon drag and polarons are left out, and whether the crystal can be so doped or so heated isn't calculated.", "The remaining notes are on the crystal's structure and ground state.", "Without spin–orbit coupling, the gap in r²SCAN of a compound of Pb, Bi or Po can be far wider than the real one, as it is in PbTe and Bi₂Te₃.", "With spin–orbit coupling a gap in r²SCAN is usually too narrow, so it needn't be nearer the real one than the gap without."], "caution": "Some of these results are doubtful; see the notes after them.", "values": {"net_doping_per_cm3": [1e+18, 1e+19, 1e+20, 1e+21], "seebeck_coefficient_microvolt_per_K": {"300 K": [-781, -583, -385, -191], "600 K": [-821, -623, -424, -223], "900 K": [-832, -633, -434, -232]}, "seebeck_coefficient_with_scattering_by_density_of_states_microvolt_per_K": {"300 K": [-720, -522, -324, -138], "600 K": [-790, -592, -393, -195], "900 K": [-813, -615, -416, -215]}, "seebeck_coefficient_by_axis_microvolt_per_K": {"a": {"300 K": [-783, -585, -387, -192], "600 K": [-822, -624, -425, -224], "900 K": [-832, -634, -435, -233]}, "c": {"300 K": [-779, -581, -383, -189], "600 K": [-820, -622, -423, -222], "900 K": [-831, -632, -434, -232]}}, "conductivity_over_relaxation_time_1e18_per_ohm_m_s": {"300 K": [0.0041, 0.041, 0.41, 3.7], "600 K": [0.0023, 0.023, 0.23, 2.1], "900 K": [0.0016, 0.016, 0.16, 1.5]}, "conductivity_over_relaxation_time_by_axis_1e18_per_ohm_m_s": {"a": {"300 K": [0.0035, 0.035, 0.35, 3.2], "600 K": [0.002, 0.02, 0.2, 1.9], "900 K": [0.0014, 0.014, 0.13, 1.3]}, "c": {"300 K": [0.0053, 0.053, 0.53, 4.8], "600 K": [0.003, 0.03, 0.29, 2.7], "900 K": [0.002, 0.02, 0.2, 1.8]}}, "fermi_level_above_the_conduction_band_bottom_eV": {"300 K": [-0.18, -0.12, -0.06, 0.01], "600 K": [-0.42, -0.3, -0.18, -0.06], "900 K": [-0.67, -0.49, -0.31, -0.12]}, "conductivity_mass_in_electron_masses": {"300 K": [6.8, 6.8, 6.9, 7.6], "600 K": [12, 12, 12, 13], "900 K": [18, 18, 18, 19]}, "seebeck_mass_in_electron_masses": {"300 K": [9.3, 9.3, 9.3, 8.9], "600 K": [6.3, 6.3, 6.3, 5.8], "900 K": [4.6, 4.6, 4.5, 4.2]}, "highest_power_factor_over_relaxation_time_1e10_W_per_m_K2_s": {"300 K": 14, "600 K": 11, "900 K": 7.9}, "doping_at_that_power_factor_per_cm3": {"300 K": 1e+21, "600 K": 1e+21, "900 K": 1e+21}, "seebeck_coefficient_at_that_power_factor_microvolt_per_K": {"300 K": -191, "600 K": -223, "900 K": -232}, "gap_of_these_bands_eV": 5.07}, "structure": {"cell": {"a": 5.199, "c": 14.19}, "sites": [["Bi", "3a", 0, 0, 0], ["Al", "3b", 0, 0, 0.5], ["F", "18f", 0.0044, 0.2856, 0.5739]], "relaxed_in": "r²SCAN", "starting_structure": "a calculated one from the Alexandria database"}, "ground_state": {"method": "r²SCAN", "program": "dft", "energy_above_hull_meV_per_atom": 52, "magnetic_order": "none"}, "notes_on_the_results": {"notes": ["The electrons are so heavy that they may hop rather than move in bands, which the calculation assumes.", "The bands have a gap of 5.07 eV, against a gap of 6.10 eV without spin–orbit coupling.", "Within 0.3 eV of their bottom, the conduction bands have minima at the zone-boundary point k = (0.5, 0, 0.5) (3 valleys) and at the zone-boundary point k = (0, 0, 1.5) (one valley, 0.03 eV higher). Here k is in the reciprocal axes of the conventional cell. Valleys with a barrier of under 15 meV between them count as one.", "The highest power factor is sought among the dopings of 10¹⁷ to 10²¹ per cm³ that give the coefficient the carriers' own sign, and leave the Fermi level within 0.5 eV of the gap. At 300, 600 and 900 K it is still rising at one of those limits."]}, "run_times": {"this_property": ["r²SCAN+SOC single point with band energies, 2 runs (8 atoms, 98 k-points): 7 s (bands at 60 k-points) and 7 s (bands at 36 k-points) on 16 vCPUs (AMD EPYC).", "BoltzTraP2, band interpolation and Boltzmann transport (8 atoms, 2 bands, 60 irreducible k-points): 4 s on 4 vCPUs (AMD EPYC).", "BoltzTraP2, band interpolation and search for valleys (8 atoms, 2 bands, 60 irreducible k-points): 2 s on 4 vCPUs (AMD EPYC).", "Together these used 4.1 vCPU-minutes."]}}